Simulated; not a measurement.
{"formula": "RbUI6", "space_group": "C2/m", "property": "effective masses", "method": {"name": "r²SCAN+rVV10 without spin–orbit coupling or phonons, as the bare bands' conductivity masses, averaged over each edge's carriers at 300 K", "program": "The DFT code and BoltzTraP2 26.3.1"}, "notes": ["A carrier's mass is the harmonic mean over directions.", "The distance to the next band is the least at one k-point, among the states within 0.1 eV of the edge.", "The moments are held in their order, which a real crystal may have lost at 300 K. Another order, even of nearly the same energy, can halve or double a heavy mass.", "Values are capped at 50 mₑ. A heavier mass is only rough, and the interpolation's noise can make it far too light.", "In reality an actinide's 5f bands are much changed by spin–orbit coupling and by correlation, which are left out, so the figures for any edge that is made of them are only a rough guide.", "The remaining notes are on the crystal's structure and ground state.", "A partly filled 5f shell has several states in r²SCAN, and a calculation can end in one that is up to 0.1 eV per atom above the lowest, with another gap and another ranking of the magnetic orders.", "The ground state's moments on uranium are the spins alone, without the orbital moments that spin–orbit coupling brings. The real moments on uranium, and their order, may be quite different, or they may vanish.", "r²SCAN puts the filled 5f levels of uranium too high and the empty ones too low, so the real gap may be much wider than r²SCAN's, as it was by 1.5 to 2 eV in our tests of three dioxides.", "r²SCAN+rVV10 can choose the wrong magnetic order, or give one to a crystal that really has none."], "caution": "Some of these results are doubtful; see the notes after them.", "values": {"electron_mass_mₑ": 4.3, "electron_masses_by_direction_mₑ": {"at 7° from a": 1.8, "at 7° from the normal to the ab plane": 7.5, "along b": "over 50"}, "electron_density_of_states_mass_mₑ": 7.9, "effective_density_of_conduction_states_at_300_K_per_cm3": 5.6e+20, "distance_to_the_next_conduction_band_of_its_spin_eV": 0.0, "hole_mass_mₑ": 1.0, "hole_masses_by_direction_mₑ": {"along b": 0.62, "along [10−1]": 1.1, "at 13° from [101]": 2.5}, "hole_density_of_states_mass_mₑ": 1.2, "effective_density_of_valence_states_at_300_K_per_cm3": 3.2e+19, "distance_to_the_next_valence_band_of_its_spin_eV": 0.34}, "structure": {"cell": {"a": 9.062, "b": 11.68, "c": 7.209, "beta": 104.55}, "sites": [["Rb", "2a", 0, 0, 0], ["U", "2d", 0, 0.5, 0.5], ["I", "4i", 0.2165, 0, 0.6206], ["I", "8j", 0.1208, 0.3234, 0.7834]], "relaxed_in": "r²SCAN+rVV10", "starting_structure": "a calculated one from the Alexandria database"}, "ground_state": {"method": "r²SCAN+rVV10", "program": "dft", "energy_above_hull_meV_per_atom": 14, "magnetic_order": "antiferromagnetic"}, "notes_on_the_results": {"notes": ["Electrons: 1.84 mₑ at 7° from a, 7.54 at 7° from the normal to the ab plane and 61 along b, with a harmonic mean of 4.33. Their density-of-states mass, with all bands and valleys, is 7.88 mₑ. At the edge's own wavevector, the next band of its spin lies 0.12 eV higher. Among the states within 0.1 eV of the edge, that vertical distance falls to zero.", "The gap of these bands, 0.91 eV, is well under HSE06's, 1.52, so their edges may be other states than the real ones, or have other shapes.", "The magnetic cell is twice as large as the crystal's primitive cell. That folds the bands, so the next band can be the same one, brought from another wavevector.", "The remaining notes are on the crystal's structure and ground state.", "The crystal's strongest bonds, judged by their lengths, formed layers before its relaxation, and now form a three-dimensional network."], "on_the_method": {"known_error": "We have no test on magnets or on bands as narrow as its electrons', whose masses depend strongly on the functional, and whose real carriers often hop as small polarons."}}, "run_times": {"this_property": ["r²SCAN+rVV10 single point with band energies, 5 runs (16 atoms, 60 k-points, spin-polarised): from 26 s (bands at 28 k-points) to 3.1 min (bands at 256 k-points) on 16 vCPUs, summing to 7.8 min.", "BoltzTraP2, band interpolation and Boltzmann transport (16 atoms, 20 bands, 432 irreducible k-points): 6 s on 4 vCPUs (AMD EPYC).", "Together these used 2.1 vCPU-hours."]}}